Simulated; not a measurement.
{"formula": "MgCrSF5", "space_group": "P-1", "property": "band gap", "method": {"name": "HSE06, without phonons or spin–orbit coupling", "program": "dft", "known_error": "In our tests on 44 magnetic insulators of 3d metals, HSE06 missed the measured gap, mostly an edge of absorption, by 0.7 eV on average, and was usually too wide."}, "notes": ["Whether the gap is direct is judged in the zone of the magnetic cell, which is twice as large as the crystal's primitive cell and folds its bands.", "The remaining notes are on the crystal's structure and ground state.", "r²SCAN+U can choose the wrong magnetic order, or give one to a crystal that really has none."], "values": {"band_gap_eV": 2.04, "gap_type": "indirect", "least_direct_gap_eV": 2.15, "sizes_of_the_largest_moments_within_atomic_spheres_μB": {"Cr": 2.44}}, "structure": {"cell": {"a": 5.456, "b": 6.394, "c": 7.351, "alpha": 109.01, "beta": 92.08, "gamma": 114}, "sites": [["Mg", "2i", 0.2886, 0.5563, 0.4111], ["Cr", "1a", 0, 0, 0], ["Cr", "1b", 0, 0, 0.5], ["S", "2i", 0.4837, 0.1446, 0.0101], ["F", "2i", 0.0249, 0.7036, 0.4921], ["F", "2i", 0.0457, 0.9306, 0.2322], ["F", "2i", 0.0734, 0.3323, 0.1485], ["F", "2i", 0.3855, 0.1638, 0.6035], ["F", "2i", 0.4907, 0.632, 0.6653]], "relaxed_in": "r²SCAN+U (U = 1 eV on Cr)", "starting_structure": "a calculated one from the Alexandria database"}, "ground_state": {"method": "r²SCAN+U", "program": "dft", "energy_above_hull_meV_per_atom": 186, "band_gap_eV": 1.14, "magnetic_order": "antiferromagnetic"}, "notes_on_the_results": {"notes": ["The remaining notes are on the crystal's structure and ground state.", "The crystal's relaxation began in space group P1 with 16 atoms in the primitive cell, and ended within 0.03 Å of the higher symmetry of space group P-1."]}, "run_times": {"this_property": ["HSE06 single point with band energies (32 atoms, 18 k-points, bands at 8 k-points, spin-polarised): 3.7 min on 16 vCPUs (AMD EPYC)."]}}